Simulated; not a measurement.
{"formula": "KBH4", "space_group": "P4_2/nmc", "property": "relaxed structure and ground state", "method": {"name": "B3LYP", "program": "dft", "in_general": "The crystal is relaxed with density functional theory in a plane-wave PAW code, using B3LYP, a hybrid functional that was fitted to molecules, with a fifth of exact exchange, with spin. DFT starts from a learned potential's guess (PET-MAD or PET-OMat) where that lies near the starting structure, and from the starting structure too where the guess goes far. A few collinear magnetic orders are tried wherever a moment survives, and the relaxation keeps the starting symmetry unless such an order lowers it. All this is at 0 K, for perfectly ordered crystals, without zero-point energy, spin–orbit coupling, a Hubbard U or long-range dispersion forces. Here r²SCAN relaxes each crystal first and searches its magnetic orders. B3LYP then relaxes it again on a coarser k-mesh, and its energy is corrected to the usual mesh by the change that r²SCAN shows between the two. In HSE06, where we tested it, that leaves an error of about 2 meV per atom in an insulator, and up to 20 in a metal. Where both functionals give a crystal no moments and a gap of over 0.15 eV, and r²SCAN shows that the coarser mesh displaces its structure, that is corrected in the same way.", "caveats": ["At room temperature it is cubic, with its BH₄ ions oriented at random. This is the ordered tetragonal form that it takes when cold."]}, "values": {"volume_Å3_per_atom": 12.64, "density_g_per_cm3": 1.18, "formation_energy_eV_per_atom": -0.484, "band_gap_eV": 7.89, "least_direct_gap_eV": 7.9, "magnetic_order": "none"}, "structure": {"origin_choice": 2, "cell": {"a": 4.765, "c": 6.679}, "sites": [["K", "2a", 0.75, 0.25, 0.75], ["B", "2b", 0.75, 0.25, 0.25], ["H", "8g", 0.25, 0.5407, 0.6447]], "relaxed_in": "B3LYP", "starting_structure": "a measured one, of the deuterated compound, from the Crystallography Open Database", "before_relaxation": {"space_group": "P4_2/nmc", "origin_choice": 2, "cell": {"a": 4.684, "c": 6.571}, "sites": [["K", "2a", 0.75, 0.25, 0.75], ["B", "2b", 0.75, 0.25, 0.25], ["H", "8g", 0.25, 0.54, 0.644]]}}, "measured": ["Measured at an unlisted temperature: a = 4.684 Å and c = 6.571 Å (Renaudin et al., Journal of Alloys and Compounds 375, 98, 2004; COD 1533050). That crystal had deuterium in place of hydrogen. The relaxed volume is 5.2% larger. In the measured cell, the relaxed fractional coordinates put every atom within 0.01 Å of its measured place."], "notes_on_the_results": {"notes": ["Relaxed KBH₄: space group P4_2/nmc, 12 atoms in the primitive cell, 12.64 Å³ per atom, 1.18 g/cm³", "Neighbours: K has 12 H (4 at 2.82 and 8 at 2.84 Å). B has 4 H at 1.22 Å. H has 1 B at 1.22 Å and 3 K (1 at 2.82 and 2 at 2.84 Å).", "Formation energy: −0.484 eV per atom, from bcc K (space group Im-3m), α-rhombohedral B (space group R-3m) and H₂ molecules.", "Magnetism: no moments.", "r²SCAN had relaxed the crystal to 11.95 Å³ per atom.", "Band gap (B3LYP): 7.89 eV, indirect, from Γ to a point near k = (0, 0, 0.2). At their nearest, the two edges' k-points lie 0.19 Å⁻¹ apart. The least direct gap is 7.90 eV, at a point near k = (0, 0, 0.18). On this structure r²SCAN's gap is 6.62 eV, and its least direct gap is 6.63 eV. Here k is in the reciprocal axes of the conventional cell."]}, "run_times": {"this_calculation": ["r²SCAN single point, 4 runs (12 atoms): from 3 s (32 k-points) to 4 s (256 k-points) on 4 vCPUs (AMD EPYC), summing to 15 s.", "r²SCAN relaxation (12 atoms, 64 k-points, 5 steps): 4 s on 4 vCPUs (AMD EPYC).", "B3LYP relaxation (12 atoms, 32 k-points, 5 steps): 45 s on 16 vCPUs (Intel Xeon).", "r²SCAN single point with band energies, 2 runs (12 atoms, 64 k-points): 3 s (bands at 13 k-points) and 4 s (bands at 62 k-points) on 4 vCPUs (AMD EPYC).", "B3LYP single point with band energies (12 atoms, 32 k-points, bands at 2 k-points): 25 s on 16 vCPUs (Intel Xeon).", "Together these used 20 vCPU-minutes."]}}